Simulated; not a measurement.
{"formula": "Ni2CuAl", "space_group": "Cmmm", "property": "orbital make-up of the electronic states", "method": {"name": "r²SCAN, with Löwdin's projections of the states", "program": "our DFT code", "known_error": "In our tests on 61 crystals, our DFT code and VASP agreed within 0.05 eV on a centre and 1 point on a share nine times in ten, but another choice of orbitals often changes a share by 10 to 60% of itself, and typically moves a centre by 0.1 eV, or by 0.3 for an early metal's d and 0.7 for a metal's p."}, "notes": ["Our DFT code projects the states on free atoms' orbitals, made orthogonal by Löwdin's method, and our own script averages over energy, so counts and shares are approximate.", "A shell's centre is the mean energy of the middle 80% of its filled states, over all its element's atoms, and its marks are the means around their 10% and 90% points. Its count includes its share of the bonds, so a formally empty shell has one too.", "Energies are from the Fermi level, and states are counted down to −12 eV, or −17 for Al 3p. A shell may have gaps between its marks, so its centre is a mean and needn't be a level. Weight in a distant band can pull a mark far out, and the centre too.", "Densities of states are of both spins, and are converged to about 5%, except beside narrow peaks and in dips. Those at the Fermi level are averaged over about 0.1 eV, so beside a steep edge they take in its tail.", "The rest of the states lies in shells that aren't named, such as most elements' outer s, or in no orbital, as between the atoms. Most metals' empty p shells aren't projected on, so their neighbours' counts and shares take in part of that weight."], "structure": {"cell": {"a": 5.237, "b": 6.378, "c": 2.703}, "sites": [["Ni", "4e", 0.25, 0.25, 0], ["Cu", "2c", 0.5, 0, 0.5], ["Al", "2d", 0, 0, 0.5]], "relaxed_in": "r²SCAN", "starting_structure": "a calculated one from the Alexandria database"}, "values": {"filled_shells": {"Ni 3d": {"electrons_per_atom": 9.0, "centre_eV": -2.02, "lower_mark_eV": -3.9, "upper_mark_eV": -0.8}, "Cu 3d": {"electrons_per_atom": 9.7, "centre_eV": -3.1, "lower_mark_eV": -4.5, "upper_mark_eV": -1.4}, "Al 3p": {"electrons_per_atom": 2.5, "centre_eV": -4.45, "lower_mark_eV": -7.7, "upper_mark_eV": -1.4}}, "states_at_the_fermi_level_per_eV_per_atom": 0.36, "mean_states_per_eV_per_atom_in_ranges_from_the_fermi_level": {"−1.5 to 0 eV": 1.3, "−0.3 to 0 eV": 0.38, "0 to 0.3 eV": 0.41, "0 to 1.5 eV": 0.37}, "shares_at_the_fermi_level_percent": {"Ni 3d": 56, "Al 3p": 18, "Cu 3d": 12, "the rest": 15}, "states_at_the_fermi_level_per_eV_per_atom_of_its_element": {"Ni 3d": 0.4, "Cu 3d": 0.17, "Al 3p": 0.26}}, "ground_state": {"method": "r²SCAN", "program": "our DFT code", "energy_above_hull_meV_per_atom": 46, "magnetic_order": "none"}, "notes_on_the_results": {"notes": ["Within 1.5 eV of the Fermi level the density of states, per eV and atom and averaged over about 0.1 eV, is highest (3.05) at the lower end of that range. Within 1.5 eV of the Fermi level it is lowest (0.26) at the upper end of that range.", "The remaining notes are on the crystal's structure and ground state.", "The crystal lies 46 meV per atom above another structure of this formula, one built by analogy with a form of Pt₂CuAl, in space group P4/mmm."]}, "run_times": {"this_property": ["Our DFT code, r²SCAN single point with density of states (4 atoms, 1,053 k-points, 6,144-point k-mesh for the density of states): 44 s on 4 vCPUs (Intel Xeon)."]}}